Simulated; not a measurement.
{"formula": "Cs2TlMo3F12", "space_group": "C2/m", "property": "relaxed structure and formation energy", "method": {"name": "r²SCAN+U (U = 2.7 eV on Mo)", "program": "our DFT code", "known_error": "On oxides and halides with a U in our tests, it missed measured formation enthalpies by 0.03 eV per atom and volumes by 1% on average. Its competing phases and elements may have used any of our builds. Put on one zero, their energies agreed within 0.13 meV per atom in nine of ten, but about one magnetic run in fifty ended in another state."}, "notes": ["The values with spin–orbit coupling rest on a further run, with no atom moved and the spins started along c. All the others leave it out. In our tests on six compounds, our DFT code and VASP differed by 0.01 eV per atom on average in the coupling's effect on the formation energy.", "The hull is built from a list of measured and predicted phases of these elements, in the same method. Most of those were relaxed by a learned potential and then loosely by DFT, which in a few left the potential's cell as it was.", "The energies of the metals with a U, and of O₂, F₂ and Cl₂, each have a shift that is fitted to measured formation enthalpies.", "In our tests on fluorides of Cr and Co, the method favoured the metal's higher valence by about 0.2 eV per metal atom, which bears on the energy above the hull.", "A label such as Mo1 counts that element's sites, in the structure's order.", "The formation energy is relative to bcc Cs, hcp Tl, Mo's fitted energy and F₂'s fitted energy.", "The gap in r²SCAN+U may be too narrow, but a U on Mo or W can also open a gap in a crystal that is really a metal.", "r²SCAN+U can choose the wrong magnetic order, or give one to a crystal that really has none."], "structure": {"cell": {"a": 13.623, "b": 7.776, "c": 8.196, "beta": 126.83}, "sites": [["Cs", "4i", 0.3996, 0, 0.6659], ["Tl", "2a", 0, 0, 0], ["Mo", "2c", 0, 0, 0.5], ["Mo", "4e", 0.25, 0.25, 0], ["F", "4i", 0.1152, 0, 0.419], ["F", "4i", 0.2583, 0, 0.1003], ["F", "8j", 0.0997, 0.2007, 0.7019], ["F", "8j", 0.1283, 0.3029, 0.0583]], "relaxed_in": "r²SCAN+U (U = 2.7 eV on Mo)", "before_relaxation": {"source": "a calculated one from the Alexandria database", "space_group": "R-3m", "cell": {"a": 8.024, "c": 19.811}, "sites": [["Cs", "6c", 0, 0, 0.3756], ["Tl", "3a", 0, 0, 0], ["Mo", "9d", 0.5, 0, 0.5], ["F", "18h", 0.1298, 0.8702, 0.1542], ["F", "18h", 0.1497, 0.8503, 0.7296]]}}, "values": {"formation_energy_eV_per_atom": -2.792, "energy_above_hull_meV_per_atom": 6, "band_gap_eV": 3.49, "gap_is_direct": false, "least_direct_gap_eV": 3.61, "density_g_per_cm3": 4.71, "volume_Å3_per_atom": 19.3, "magnetic_order": "ferrimagnetic", "kind_of_order_is_decided_in_this_method": true, "net_moment_μB_per_formula_unit": 3.0, "formation_energy_with_spin_orbit_eV_per_atom": -2.78, "band_gap_with_spin_orbit_eV": 3.43, "dimensions_of_bonding": 3, "is_polar": false, "nearest_neighbours_Å": {"Mo–F": 2.02, "Tl–F": 2.79, "Cs–F": 2.94}, "neighbours": {"Cs": "13 F at 2.94 to 3.93 Å [2 more F at 4.54 Å]", "Tl": "8 F (2 at 2.79, 4 at 2.80 and 2 at 3.10 Å)", "Mo1 and Mo2": "6 F at 2.02 to 2.09 Å [MoF₆ octahedron, angles 83 to 97°]", "F1": "1 Mo at 2.04 Å, 1 Tl at 2.79 Å and 1 Cs at 3.12 Å", "F2": "2 Mo at 2.09 Å (137° apart), 1 Tl at 3.10 Å and 2 Cs at 3.81 and 3.83 Å", "F3": "2 Mo at 2.08 Å (142° apart) and 2 Cs at 3.46 and 3.81 Å", "F4": "1 Mo at 2.02 Å, 1 Tl at 2.80 Å and 2 Cs at 2.94 and 3.22 Å"}, "shortest_distances_of_other_pairs_Å": {"Mo–Mo": 3.89, "Tl–Mo": 3.92}, "lowest_mixture_of_other_formulas": [{"formula": "CsMoF4", "space_group": "P2_1/c", "share_of_atoms": 0.667, "formation_energy_eV_per_atom": -2.93, "structure_is_from": "Alexandria"}, {"formula": "Tl2MoF5", "space_group": "C2/c", "share_of_atoms": 0.222, "formation_energy_eV_per_atom": -2.404, "structure_is_from": "Alexandria"}, {"formula": "MoF3", "space_group": "R-3c", "share_of_atoms": 0.111, "formation_energy_eV_per_atom": -2.795, "structure_is_from": "the Materials Project"}], "energy_above_that_mixture_meV_per_atom": 6}, "notes_on_the_results": {"notes": ["DFT reaches this structure both by itself and after a learned potential has taken the relaxation's first steps. No distortion of lower symmetry was looked for, except any that an order of spins or orbitals brings, so the crystal may be unstable against one.", "The crystal's relaxation began in space group R-3m with 18 atoms in the primitive cell, and didn't keep that symmetry.", "Through its 8 F, Tl shares edges with 4 Mo, and corners with 2 Mo. Through its 6 F, Mo1 shares corners with 2 Tl and 4 Mo (Mo–F–Mo 142°). Through its 6 F, Mo2 shares edges with 2 Tl, and corners with 4 Mo (Mo–F–Mo 137 to 142°). That count leaves out Cs.", "Another structure of this formula, one from Alexandria in space group R-3m, lies 2 meV per atom above the crystal, which counts as a tie, and its volume is about 2% smaller.", "Occupations of the d shells' natural orbitals, out of 1 for each spin, with U = 2.7 eV on Mo: Mo2, majority 0.99, 0.98 × 2, 0.25, 0.21 and minority 0.22, 0.18, 0.10 × 2, 0.07; Mo1, majority 0.98 × 3, 0.24, 0.20 and minority 0.21, 0.18, 0.11, 0.10, 0.07.", "The band gap is indirect, from the zone-boundary point k = (0, 0, 0.5) to the zone-boundary point k = (1, 0, −0.5). Both edges of the gap belong to the majority spin. The least direct gap within one spin lies at the zone-boundary point k = (1, 0, −0.5). Here k is in the reciprocal axes of the conventional cell."]}, "run_times": {"relaxation_and_ground_state": ["The learned potential PET-MAD, first guess at the structure, which DFT may not use (18 atoms): 14 s on 4 vCPUs (Intel Xeon).", "Our DFT code, r²SCAN+U single point, 11 runs: from 5 s (18 atoms, 16 k-points, light settings) to 45 s (36 atoms, 16 k-points, spin-polarised, light settings) on 4 vCPUs, summing to 3.5 min.", "Our DFT code, r²SCAN+U relaxation, 4 runs (18 atoms, spin-polarised): from 19 s (3×3×3 k-mesh, 7 steps) to 37 s (128 k-points, 2 steps) on 4 vCPUs, summing to 2.1 min.", "Our DFT code, r²SCAN+U relaxation (36 atoms, 64 k-points, spin-polarised, 5 steps): 31 s on 16 vCPUs (AMD EPYC 9R45).", "Our DFT code, r²SCAN+U relaxation, 2 runs (18 atoms, 128 k-points, spin-polarised): 5 s (5 steps) and 7 s (9 steps) on one H100 GPU.", "Our DFT code, r²SCAN+U single point with band energies, 3 runs (18 atoms, spin-polarised): from 14 s (24 k-points, bands at 13 k-points) to 1.7 min (128 k-points, bands at 47 k-points) on 4 vCPUs, summing to 3.3 min.", "Our DFT code, r²SCAN+U+SOC single point with band energies (18 atoms, 24 k-points, bands at 13 k-points): 50 s on 4 vCPUs (AMD EPYC 9R45).", "Together these used 48 vCPU-minutes and 12 s of an H100."]}}